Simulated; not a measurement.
{"formula": "Sr2Pt4AuAs3", "space_group": "P-4m2", "property": "orbital make-up of the electronic states", "method": {"name": "r²SCAN, with Löwdin's projections of the states", "program": "our DFT code", "known_error": "In our tests on 61 crystals, our DFT code and VASP agreed within 0.05 eV on a centre and 1 point on a share nine times in ten, but another choice of orbitals often changes a share by 10 to 60% of itself, and typically moves a centre by 0.1 eV, or by 0.3 for an early metal's d and 0.7 for a metal's p."}, "notes": ["Our DFT code projects the states on free atoms' orbitals, made orthogonal by Löwdin's method, and our own script averages over energy, so counts and shares are approximate.", "A shell's centre is the mean energy of the middle 80% of its filled states, over all its element's atoms, and its marks are the means around their 10% and 90% points. Its count includes its share of the bonds, so a formally empty shell has one too.", "Energies are from the Fermi level, and states are counted down to −12 eV, or −17 for As 4s and As 4p. A shell may have gaps between its marks, so its centre is a mean and needn't be a level. Weight in a distant band can pull a mark far out, and the centre too.", "Densities of states are of both spins, and are converged to about 5%, except beside narrow peaks and in dips. Those at the Fermi level are averaged over about 0.1 eV, so beside a steep edge they take in its tail.", "The rest of the states lies in shells that aren't named, such as most elements' outer s, or in no orbital, as between the atoms. Most metals' empty p shells aren't projected on, so their neighbours' counts and shares take in part of that weight.", "The empty d shell of Sr is projected on for the shares, and not for the counts.", "The d shell of Sr is wide enough to take in part of the neighbours' states, so its weight at the Fermi level can be too high.", "These states are calculated without spin–orbit coupling, which would split Au 5d and Pt 5d."], "structure": {"cell": {"a": 4.525, "c": 9.948}, "sites": [["Sr", "2g", 0, 0.5, 0.2541], ["Pt", "1a", 0, 0, 0], ["Pt", "1b", 0.5, 0.5, 0], ["Pt", "2g", 0, 0.5, 0.6365], ["Au", "1c", 0.5, 0.5, 0.5], ["As", "1d", 0, 0, 0.5], ["As", "2g", 0, 0.5, 0.8791]], "relaxed_in": "r²SCAN", "starting_structure": "a calculated one from the Alexandria database"}, "values": {"filled_shells": {"Pt 5d": {"electrons_per_atom": 9.0, "centre_eV": -3.45, "lower_mark_eV": -5.6, "upper_mark_eV": -1.4}, "Au 5d": {"electrons_per_atom": 9.7, "centre_eV": -4.51, "lower_mark_eV": -5.8, "upper_mark_eV": -1.9}, "As 4s": {"electrons_per_atom": 1.7, "centre_eV": -11.84, "lower_mark_eV": -12.8, "upper_mark_eV": -5.0}, "As 4p": {"electrons_per_atom": 3.7, "centre_eV": -4.35, "lower_mark_eV": -6.6, "upper_mark_eV": -0.7}}, "states_at_the_fermi_level_per_eV_per_atom": 0.4, "mean_states_per_eV_per_atom_in_ranges_from_the_fermi_level": {"−1.5 to 0 eV": 0.54, "−0.3 to 0 eV": 0.4, "0 to 0.3 eV": 0.51, "0 to 1.5 eV": 0.37}, "shares_at_the_fermi_level_percent": {"Pt 5d": 37, "As 4p": 30, "Sr 4d": 13, "As 4s": 4, "Au 5d": 3, "the rest": 13}, "states_at_the_fermi_level_per_eV_per_atom_of_its_element": {"Sr 4d": 0.27, "Pt 5d": 0.37, "Au 5d": 0.11, "As 4s": 0.053, "As 4p": 0.4}}, "ground_state": {"method": "r²SCAN", "program": "our DFT code", "energy_above_hull_meV_per_atom": 106, "magnetic_order": "none"}, "notes_on_the_results": {"notes": ["Within 1.5 eV of the Fermi level the density of states, per eV and atom and averaged over about 0.1 eV, is highest (0.71) at −1.00 eV. Within 1.5 eV of the Fermi level it is lowest (0.26) at +0.70 eV."]}, "run_times": {"this_property": ["Our DFT code, r²SCAN single point with density of states, 2 runs (10 atoms, 256 k-points, 1,575-point k-mesh for the density of states): 28 to 37 s each on 16 vCPUs (Intel Xeon).", "Of these, the runs added for the analysis of the shells (methods run: r²SCAN) used 7.5 vCPU-minutes.", "Of these, the runs added for the analysis of the Fermi level (methods run: r²SCAN) used 9.9 vCPU-minutes.", "A calculation may also rest on runs that weren't added for it."]}}